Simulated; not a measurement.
{"property": "adsorption energy", "adsorbate": "PCl3", "adsorbate_name": "phosphorus trichloride", "adsorbate_formula": "Cl3P", "surface": "bare monoclinic ZrO₂(-111)", "series": ["Adsorption of the compounds MCl3 on bare monoclinic ZrO₂(-111), changing the central atom M", "Adsorption of PCl3 on bare oxides, changing the oxide"], "definition": "The energy of the slab with one adsorbate, less those of the relaxed clean slab and the free adsorbate, so that a negative one means binding. It has no zero-point, thermal or spin–orbit term.", "method": "Plane-wave PAW DFT, with a dipole correction and Gaussian smearing of 0.01 eV, extrapolated to none. r²SCAN+rVV10 relaxed the slabs at a cutoff of 570 eV with the Γ point. rev-vdW-DF2, RPBE-D3, HSE06-D3 and ωB97M-V are self-consistent single points on those structures, at 510 eV (570 for ωB97M-V). D3 is the dftd3 library's, with zero damping for RPBE and Becke–Johnson damping for HSE06. The free adsorbate is in a box, at Γ. The DFT code's cutoffs are the middle of a smooth edge, and its single points have its search for lower electronic states. The slab's runs have no spin, and that with the adsorbate was tested for a magnetic state.", "slab": "The slab was cut from the bulk crystal, with 3 trilayers, of which the lowest is held. Its back is bare and relaxed. Its cell has 72 O and 36 Zr, and one adsorbate on one side, which is 0.75 per nm².", "search": "The learned potential PET-MAD with D3 and another learned potential proposed poses from 208 starts and 48 further moves. DFT took a few steps in 12 trials, and went on to relax 5. The search was for the whole molecule, and didn't look for its reactions, whose products may lie much lower. Starts were put in contact, so a barrier may lie between the gas and a structure here.", "known_errors": "Against 25 measured energies of small molecules on bare MgO, TiO₂ and ZnO, r²SCAN+rVV10 passed our check. It missed them by 0.12 eV on average (20% of their mean), always binding too strongly, and changes between like cases by 0.08 eV (23%). The other methods' errors in the energies were 9% in rev-vdW-DF2, 17% in RPBE-D3, 24% in HSE06-D3 and 19% in ωB97M-V. None of those adsorbates had Cl or P, so this case counts as unchecked. In 76 adsorptions of molecules on silicon and, less often, its oxide and nitride, mostly weak ones, the mean differences from our values corrected to CCSD(T) were 8% (0.05 eV) for r²SCAN+rVV10, 10% for rev-vdW-DF2, 12% for ωB97M-V, 15% for RPBE-D3 and 17% for HSE06-D3. In 70 random cases, two searches that were at least as thorough as this one differed by over 0.05 eV in five (by up to 1.2 eV, or about 50%), and in a sixth only one of them found a minimum with the molecule whole. So a lower structure is missed in a few per cent or more. In 25 cases, 1.3 to 2 times the area moved the energy by 0.02 eV on average (1%), and 0.19 at most. In 27 cases on nine crystalline faces, a slab half as thick again moved it by 0.01 eV on average (1%) and 0.08 at most, but on rutile TiO₂(110) the thickness moved it by up to 0.3 eV (12%).", "adsorption_energy_eV": {"r²SCAN+rVV10": -1.05, "rev-vdW-DF2": -0.86, "RPBE-D3": -0.59, "HSE06-D3": -1.24, "ωB97M-V": -1.06}, "agreement": "The 5 functionals agree on the sign. They span 0.65 eV, or 62% of r²SCAN+rVV10's value.", "lower_product_from_another_start": {"about": "So in r²SCAN+rVV10 the whole adsorbate is at best metastable. The barrier to this wasn't calculated and may be high, and other products may lie lower.", "binding": "It is split into Cl2P (bonded to the surface's O and Zr) and Cl (bonded to the surface's Zr). Within the adsorbate 1 P–Cl bond opened.", "energy_from_the_same_zero_eV": {"r²SCAN+rVV10": -3.08, "rev-vdW-DF2": -2.66, "RPBE-D3": -2.28, "HSE06-D3": -3.23, "ωB97M-V": -3.27}}, "log10_of_the_desorption_rate_per_s": {"about": "Only an estimate, which takes the binding energy for the barrier. Its prefactor of 1e16 per second is assumed, and could be off by two or three powers of ten. Each 0.1 eV of error in the energy is about another, and r²SCAN+rVV10 mostly binds too strongly, so the true rate is probably higher, and may lie outside the range. A reaction may come first.", "150 °C": {"r²SCAN+rVV10": 3, "range_over_the_functionals": [1, 9]}, "300 °C": {"r²SCAN+rVV10": 7, "range_over_the_functionals": [5, 11]}}, "in_r²SCAN+rVV10": {"geometry": {"about": "A bond here is a distance within 0.4 Å of the sum of two covalent radii, or 0.3 Å with H.", "binding": "2 of its Cl are each bonded to 1 Zr of the surface; its P is bonded to 1 O of the surface.", "bonds_to_the_surface": {"adsorbate Cl (which had bonds to 1 P) to surface Zr (which had bonds to 6 O)": {"ang": [2.68, 2.74], "bond_index_ICOBI": [0.39, 0.36]}, "adsorbate P (which had bonds to 3 Cl) to surface O (which had bonds to 2 Zr)": {"ang": [1.7], "bond_index_ICOBI": [0.72]}}, "height_of_its_lowest_Cl_over_the_outermost_O_ang": 1.26, "its_most_changed_bonds_free_and_adsorbed_ang": {"P–Cl": [[2.055, 2.309], [2.055, 2.269], [2.056, 2.215]]}, "angles_free_and_adsorbed_deg": {"at its bonded P": [[100.6, 100.6, 100.7], [84.8, 85.1, 100.4]]}, "largest_move_in_the_slab_but_for_H_ang": {"O": 0.27}, "shortest_distance_to_its_periodic_images_ang": 8.88}, "parts_of_the_energy_eV": {"straining_the_slab": 1.16, "straining_the_adsorbate": 1.29, "joining_the_two_in_those_shapes": -3.5}, "rVV10's_term_within_the_whole_eV": -0.41, "bader_charges_e": {"net_on_the_adsorbate's_atoms": 0.01, "at_its_closest_bonds_before_and_after": {"adsorbate P (which had bonds to 3 Cl)": [1.64, 1.62], "surface O (which had bonds to 2 Zr)": [-1.21, -1.44], "adsorbate Cl (which had bonds to 1 P)": [-0.55, -0.52], "surface Zr (which had bonds to 6 O)": [2.65, 2.67]}}, "dipole_of_the_free_adsorbate_debye": 0.48, "shift_of_the_vacuum_level_on_adsorption_eV": 1.37, "vibrations": {"about": "Harmonic and unscaled. The slab is fixed but for atoms bonded to the adsorbate (unless 6.5 or more times as heavy as their partner), so some modes are partly the slab's. The zero-point change is with all of it fixed. The adsorbed list has only modes with over 12% of their kinetic energy on the adsorbate, so it may lack the P–O stretching against the surface, in which mostly the slab's lighter atom moves. Modes against the surface are rough, and those under 100 cm⁻¹ aren't listed.", "free_per_cm": [505, 486, 486, 255, 183, 183], "adsorbed_per_cm": [643, 493, 384, 352, 327, 284, 278, 254, 238, 220, 210, 208, 197, 182, 138, 129], "change_of_zero_point_energy_on_adsorption_eV": 0.02}, "other_relaxed_structures": [{"binding": "Its P is bonded to 1 O and 1 Zr of the surface; 2 of its Cl are each bonded to 1 Zr of the surface.", "closest_bonds": ["adsorbate P (which had bonds to 3 Cl) to surface Zr (which had bonds to 6 O), 2.81 Å", "adsorbate Cl (which had bonds to 1 P) to surface Zr (which had bonds to 6 O), 2.76 Å"], "energy_from_the_same_zero_eV": -0.91}, {"binding": "2 of its Cl are each bonded to 1 Zr of the surface.", "closest_bonds": ["adsorbate Cl (which had bonds to 1 P) to surface Zr (which had bonds to 6 O), 2.91 Å", "adsorbate Cl (which had bonds to 1 P) to surface Zr (which had bonds to 6 O), 2.97 Å"], "energy_from_the_same_zero_eV": -0.91}], "structure": {"about": "In Å, from the slab's nearest atom, with z along the outward normal.", "cell_ang": [[11.97, 0.0, 0.0], [-4.981, 11.115, 0.0], [0.0, 0.0, 30.0]], "adsorbate": ["P 0.28 0.24 1.66", "Cl 1.38 2.18 1.22", "Cl 0.38 0.93 3.86", "Cl -1.81 0.97 1.72"], "nearest_atoms_of_the_slab": ["O 0.00 0.00 0.00", "Zr -1.78 0.85 -0.96", "Zr 1.54 2.98 -1.40", "O 3.56 2.59 -0.74", "O -2.86 2.74 -0.55", "O -0.48 2.41 -1.23", "O -2.90 -1.12 -0.62", "O 1.96 0.99 -2.00", "Zr 1.03 -0.99 -1.61", "O 2.82 -1.02 -0.52", "O 0.40 4.77 -1.11"]}}, "orbital_levels_from_the_vacuum_eV": {"about": "A thin slab's edges differ from a thick crystal's, and may be those of either face. An empty level within 1.2 eV of the vacuum is left out.", "r²SCAN+rVV10": {"clean_slab_over_the_whole_zone": {"highest_filled": -6.85, "lowest_empty": -2.74}, "free_adsorbate": {"highest_filled": -7.31, "lowest_empty": -2.1}, "with_the_adsorbate_on_the_mesh": {"highest_filled": -6.66, "lowest_empty": -4.08, "shares_of_those_on_the_adsorbate": [0.85, 0.03]}}, "HSE06": {"clean_slab_over_the_whole_zone": {"highest_filled": -7.54, "lowest_empty": -2.34}, "free_adsorbate": {"highest_filled": -7.86, "lowest_empty": -1.83}, "with_the_adsorbate_on_the_mesh": {"highest_filled": -7.19, "lowest_empty": -3.73, "shares_of_those_on_the_adsorbate": [0.85, 0.13]}}}, "runs_below": "They are those on the slab with its adsorbate, and any that ran out of memory. The references' had like inputs, and are left out with their warnings. The first steps were stopped after six on purpose, which the DFT code can call a failure.", "run_times": ["relaxations with a learned potential, and not DFT (112 atoms): 17 s on one shared H100.", "search for poses with the learned potential PET-MAD-S 1.6.0 and D3 (112 atoms): 904 s on 16 vCPUs (Intel Xeon).", "r²SCAN+rVV10 first steps from several poses in the DFT code, 4 runs (112 atoms): 153 to 682 s each on 8 vCPUs (AMD EPYC, Intel Xeon).", "r²SCAN+rVV10 relaxation, 5 runs (112 atoms): 55 to 263 s each on 8 vCPUs (AMD EPYC, Intel Xeon).", "r²SCAN+rVV10 forces at displaced structures, for vibrations, in the DFT code (112 atoms): 1,752 s on 8 vCPUs (Intel Xeon).", "r²SCAN+rVV10 single point, 4 runs (112 atoms): 264 to 576 s each on 8 vCPUs (AMD EPYC, Intel Xeon).", "rev-vdW-DF2 and RPBE single points, 2 runs (112 atoms): 41 to 81 s each on 8 vCPUs (AMD EPYC, Intel Xeon).", "HSE06 single point, 2 runs (112 atoms): 411 to 705 s each on 8 vCPUs (AMD EPYC, Intel Xeon).", "ωB97M-V single point (112 atoms): 1,776 s on 8 vCPUs (AMD EPYC).", "run in the DFT code that needed more memory: 841 s on 8 vCPUs (AMD EPYC).", "ωB97M-V single point (112 atoms): 1,740 s on 16 vCPUs (Intel Xeon)."]}